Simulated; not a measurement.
{"formula": "C2H10ClFeN6O3S2", "space_group": "P-1", "property": "magnetic ground state among collinear orders", "method": {"name": "r²SCAN+rVV10", "program": "dft", "known_error": "On insulators without a U in our tests, it told rightly whether a magnet has a net moment or is an antiferromagnet in 124 of 135, missed measured ordered moments by 0.4 μB on average, and gave an order to 9 of 22 that really have none. Its competing phases and elements may have used any of our builds. Put on one zero, their energies agreed within 0.13 meV per atom in nine of ten, but about one magnetic run in fifty ended in another state."}, "notes": ["The moments are spins alone, and a site's is that within a sphere whose radius is about 0.4 of its atom's shortest bond.", "A label such as O1 counts that element's sites, in the structure's order.", "Without a U, the gap in r²SCAN+rVV10 of a compound with moments on an open d shell can be several times too narrow."], "caution": "Some of these results are doubtful; see the notes after them.", "values": {"magnetic_order": "antiferromagnetic", "kind_of_order_is_decided_in_this_method": true, "net_moment_μB_per_formula_unit": 0.0, "site_moments_μB": {"Fe": [1.78, -1.78], "O1": [0.16, -0.16], "O3": [0.16, -0.16], "N3": [0.14, -0.14], "N6": [0.14, -0.14], "S1": [0.03, -0.03]}, "list_of_orders": [{"order": "the ground state's order (spins opposed in all of the Fe–Fe pairs at 5.69 Å, none at 5.81 Å, all at 5.83 Å and all at 9.10 Å)", "energy_meV_per_magnetic_atom": -5.0}, {"order": "spins opposed in all of the Fe–Fe pairs at 5.69 Å, none at 5.81 Å, all at 5.83 Å and none at 9.10 Å", "energy_meV_per_magnetic_atom": -5.0}, {"order": "spins opposed in all of the Fe–Fe pairs at 5.69 Å, all at 5.81 Å, none at 5.83 Å and all at 9.10 Å", "energy_meV_per_magnetic_atom": -4.8}, {"order": "spins opposed in all of the Fe–Fe pairs at 5.69 Å, all at 5.81 Å, none at 5.83 Å and none at 9.10 Å", "energy_meV_per_magnetic_atom": -4.7}, {"order": "parallel spins", "energy_meV_per_magnetic_atom": 0}]}, "structure": {"cell": {"a": 6.126, "b": 7.701, "c": 13.456, "alpha": 105.08, "beta": 91.32, "gamma": 108.6}, "sites": [["Fe", "2i", 0.1265, 0.2077, 0.3523], ["C", "2i", 0.0571, 0.1703, 0.1193], ["C", "2i", 0.0927, 0.6085, 0.3445], ["O", "2i", 0.2624, 0.0367, 0.4925], ["O", "2i", 0.2983, 0.6814, 0.995], ["O", "2i", 0.3622, 0.9134, 0.6711], ["N", "2i", 0.1386, 0.3224, 0.0852], ["N", "2i", 0.1254, 0.4281, 0.6359], ["N", "2i", 0.1609, 0.8544, 0.6648], ["N", "2i", 0.1715, 0.7049, 0.2772], ["N", "2i", 0.1635, 0.9375, 0.9052], ["N", "2i", 0.2368, 0.1187, 0.4341], ["H", "2i", -0.031, 0.6441, 0.9595], ["H", "2i", 0.0678, 0.7545, 0.2405], ["H", "2i", 0.1789, 0.4901, 0.5789], ["H", "2i", 0.2403, 0.3961, 0.6776], ["H", "2i", 0.2235, 0.0569, 0.881], ["H", "2i", 0.3026, 0.4129, 0.1109], ["H", "2i", 0.2721, 0.8928, 0.9426], ["H", "2i", 0.3354, 0.7231, 0.2586], ["H", "2i", 0.3216, 0.5793, 0.9404], ["H", "2i", 0.4031, 0.6959, 0.0544], ["S", "2i", 0.2485, 0.114, 0.1931], ["S", "2i", 0.2848, 0.5367, 0.4086], ["Cl", "2i", 0.3545, 0.3281, 0.8293]], "relaxed_in": "r²SCAN+rVV10", "starting_structure": "a calculated one from the Materials Cloud three-dimensional crystals database, as copied in the data set Massive Atomic Diversity"}, "ground_state": {"method": "r²SCAN+rVV10", "program": "dft", "energy_above_hull_meV_per_atom": 240}, "notes_on_the_results": {"notes": ["By their coarse meshes of k-points, the list's energies can be several meV off.", "Spins are opposed in all of the Fe–Fe pairs at 5.67 Å and in half at 5.82 Å. The spins form (1 −2 0) layers 1.5 to 2.1 Å apart, two up and two down.", "This is the lowest state found from 22 collinear starts. The list's distances and energies, per Fe, are from rougher runs with fewer k-points, on the structure relaxed from parallel spins. With the two compared states relaxed and with the full k-points, this state lies 5.3 meV per Fe below parallel spins. The list leaves out further states, from −4.2 up."]}}